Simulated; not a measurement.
{"formula": "CsScSn2F8", "space_group": "P-1", "property": "effective masses", "method": {"name": "r²SCAN without spin–orbit coupling or phonons, as the bare bands' conductivity masses, averaged over each edge's carriers at 300 K", "program": "The DFT code and BoltzTraP2 26.3.1", "known_error": "In our tests against HSE06 with spin–orbit coupling, r²SCAN's mean masses were 8% off for the electrons of 12 semiconductors and 13% off for the holes of nine, which were mostly too light."}, "notes": ["A carrier's mass is the harmonic mean over directions.", "The distance to the next band is the least at one k-point, among the states within 0.1 eV of the edge.", "Spin–orbit coupling on its heavy atoms can change the masses markedly.", "Coordinates of k are in the reciprocal axes of the conventional cell.", "The remaining notes are on the crystal's structure and ground state.", "The gap of a halide in r²SCAN is typically 25 to 35% too narrow, by our tests."], "caution": "The crystal's structure or ground state is in some doubt; see the notes after the results.", "values": {"electron_mass_mₑ": 0.8, "electron_masses_by_direction_mₑ": {"at 5° from the normal to the ab plane": 0.42, "at 5° from [110]": 1.3, "at 9° from [1−10]": 1.6}, "electron_density_of_states_mass_mₑ": 0.92, "effective_density_of_conduction_states_at_300_K_per_cm3": 2.2e+19, "conduction_bottom_at": "Γ", "distance_to_the_next_conduction_band_eV": 1.16, "hole_mass_mₑ": 1.8, "hole_masses_by_direction_mₑ": {"at 3° from c": 0.97, "at 11° from [110]": 2.7, "at 14° from [1−10]": 4.4}, "hole_density_of_states_mass_mₑ": 2.0, "effective_density_of_valence_states_at_300_K_per_cm3": 7.3e+19, "valence_top_at": "zone-boundary point k = (0.5, 0.5, 0)", "distance_to_the_next_valence_band_eV": 1.13}, "structure": {"cell": {"a": 5.506, "b": 5.266, "c": 8.024, "alpha": 85.87, "beta": 92.4, "gamma": 84.2}, "sites": [["Cs", "1a", 0, 0, 0], ["Sc", "1b", 0, 0, 0.5], ["Sn", "2i", 0.4579, 0.4872, 0.289], ["F", "2i", 0.0946, 0.7115, 0.3565], ["F", "2i", 0.2534, 0.8592, 0.6839], ["F", "2i", 0.2568, 0.1908, 0.3835], ["F", "2i", 0.293, 0.4191, 0.0708]], "relaxed_in": "r²SCAN", "starting_structure": "a calculated one from the Alexandria database"}, "ground_state": {"method": "r²SCAN", "program": "dft", "energy_above_hull_meV_per_atom": 46, "magnetic_order": "none"}, "notes_on_the_results": {"notes": ["The remaining notes are on the crystal's structure and ground state.", "The crystal's relaxation moved far from the starting structure."]}, "run_times": {"this_property": ["r²SCAN single point with band energies, 5 runs (12 atoms, 40 k-points): from 5 s (bands at 122 k-points) to 22 s (bands at 320 k-points) on 16 vCPUs, summing to 62 s.", "BoltzTraP2, band interpolation and Boltzmann transport (12 atoms, 2 bands, 649 irreducible k-points): 6 s on 4 vCPUs (AMD EPYC).", "Together these used 17 vCPU-minutes."]}}